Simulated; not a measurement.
{"formula": "LaScMg2Ag4", "space_group": "R-3m", "property": "plasma frequency and Fermi velocity", "method": {"name": "r²SCAN", "program": "The DFT code and BoltzTraP2 26.3.1", "known_error": "In our tests on 28 metals, its plasma frequencies missed the measured ones by 13% in the median and were mostly too high, most of all in the magnets Fe and FeSn, at 1.7 and 2.6 times the measured."}, "notes": ["BoltzTraP2 interpolated the bands from 1008 irreducible k-points. The sums over the Fermi surface are at 300 K, without spin–orbit coupling. The plasma frequency is Drude's, unscreened. All electrons are taken to have one mean free path λ, which isn't calculated. Correlations that make electrons heavier are left out."], "values": {"plasma_frequency_eV": 4.17, "rms_fermi_velocity_1e5_m_per_s": 4.2, "resistivity_times_mean_free_path_1e-16_ohm_m2": 13.4, "lowest_plasma_frequency_eV": 3.6, "highest_plasma_frequency_eV": 4.42, "resistivity_times_mean_free_path_along_best_axis_1e-16_ohm_m2": 12.2, "resistivity_times_mean_free_path_along_worst_axis_1e-16_ohm_m2": 16.7}, "structure": {"cell": {"a": 4.8, "c": 25.872}, "sites": [["La", "3a", 0, 0, 0], ["Sc", "3b", 0, 0, 0.5], ["Mg", "6c", 0, 0, 0.2404], ["Ag", "6c", 0, 0, 0.1263], ["Ag", "6c", 0, 0, 0.3935]], "relaxed_in": "r²SCAN", "starting_structure": "a calculated one from the Alexandria database"}, "ground_state": {"method": "r²SCAN", "program": "dft", "energy_above_hull_meV_per_atom": 25, "magnetic_order": "none"}, "notes_on_the_results": {"notes": ["The plasma frequency is 4.42 eV in the ab plane and 3.60 along c, with a root mean square of 4.17. On their own k-mesh, these sums have 0.81 states per eV and atom at the Fermi level.", "The resistivity times λ is 12.2 × 10⁻¹⁶ Ω m² in the ab plane and 16.7 along c, with a harmonic mean of 13.4."]}, "run_times": {"this_property": ["r²SCAN single point with band energies (8 atoms, 256 k-points, bands at 58 k-points): 14 s on 4 vCPUs (AMD EPYC).", "r²SCAN single point with band energies, 6 runs (8 atoms, 256 k-points): from 10 s (bands at 320 k-points) to 21 s (bands at 1,008 k-points) on 16 vCPUs (AMD EPYC), summing to 77 s.", "BoltzTraP2, band interpolation and Boltzmann transport, 4 runs (8 atoms): from 4 s (5 bands, 58 irreducible k-points) to 7 s (6 bands, 1,008 irreducible k-points) on 4 vCPUs (AMD EPYC), summing to 20 s.", "Together these used 23 vCPU-minutes."]}}